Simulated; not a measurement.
{"formula": "ZrNi9Sb2", "space_group": "P4/mmm", "property": "Bader charges", "method": {"name": "r²SCAN, with Bader's analysis of the density", "program": "our DFT code", "known_error": "In our tests on over 100 crystals, our DFT code's and VASP's mean charges of an element differed by 0.01 e in the median, and by about 0.3 e at most, in perchlorates, where our DFT code's match a calculation with all the electrons."}, "notes": ["Sites are numbered by element in the order of the structure's list, and are given only where an element's atoms differ by 0.05 e or more.", "A Bader charge is not an oxidation state: in a salt it's usually smaller, and in an alloy it also counts how the atoms share the space.", "Our own script averages the atoms' charges, and gives any maximum of the density on a bond between two like atoms of a non-metal or metalloid to those atoms.", "Electrons between the atoms, as in an electride, count as an atom's unless the density has a maximum there.", "The values leave out spin–orbit coupling."], "structure": {"cell": {"a": 3.714, "c": 11.009}, "sites": [["Zr", "1a", 0, 0, 0], ["Ni", "1c", 0.5, 0.5, 0], ["Ni", "2e", 0, 0.5, 0.5], ["Ni", "2h", 0.5, 0.5, 0.336], ["Ni", "4i", 0, 0.5, 0.1683], ["Sb", "2g", 0, 0, 0.3339]], "relaxed_in": "r²SCAN", "starting_structure": "a calculated one from the Alexandria database"}, "values": {"mean_charges_e": {"Zr": 1.58, "Ni": -0.24, "Sb": 0.28}, "charges_of_unlike_sites_e": {"Ni1": -0.48, "Ni2": -0.1, "Ni3": -0.1, "Ni4": -0.31}, "mean_basin_volumes_Å3": {"Zr": 12.0, "Ni": 11.9, "Sb": 16.4}}, "ground_state": {"method": "r²SCAN", "program": "our DFT code", "energy_above_hull_meV_per_atom": 54, "magnetic_order": "none"}, "run_times": {"this_property": ["Our DFT code, r²SCAN single point with Bader charges (12 atoms, 588 k-points): 37 s on 4 vCPUs (AMD EPYC)."]}}